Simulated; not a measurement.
{"formula": "MnGe2Te4", "space_group": "R-3m", "property": "one free layer's structure and bands, and the energy to peel it off the crystal", "method": {"name": "r²SCAN+rVV10", "program": "dft", "known_error": "Layers with moments or a Hubbard U are all but untested against measurement, and in our tests of r²SCAN+rVV10 on others its exfoliation energies lay within the wide scatter of measurements for three crystals and 35% under the one measurement for a fourth, and of gapless layers only graphene has been compared, whose work function it put 0.3 eV too low."}, "notes": ["The layer's values leave out spin–orbit coupling.", "The free layer keeps the order of spins that it has within the crystal, and no other was tried.", "r²SCAN can give a metal moments that the real one lacks, so the layer's may be false, and so may the bands that it has with them.", "The crystal's spins or orbitals distort it. The bulk structure given here averages that out, but the layer keeps it, and its strain and contacts are counted from the distorted crystal.", "The shortest contact between the crystal's layers is Te–Te.", "The layer was relaxed with about 14 Å of vacuum between its images, keeping its symmetry, and wasn't tested for distortions or unstable vibrations. Its cell is converged to about 0.3% by its stress, with any steps made between relaxations in fixed cells.", "The space group and the ground state are the bulk crystal's, as are the sizes of the errors in the later notes, though their warnings about the method hold for the layer too.", "The remaining notes are on the crystal's structure and ground state.", "r²SCAN+rVV10 can give a metal moments that are too large, or that the real one lacks, and can choose the wrong order."], "caution": "The crystal's structure or ground state is in some doubt; see the notes after the results.", "values": {"exfoliation_energy_meV_per_Å2": 21.3, "exfoliation_energy_meV_per_atom": 42, "layer_band_gap_eV": 0.0, "layer_states_at_fermi_level_per_eV_per_atom": 0.3, "layer_work_function_eV": 4.84, "layer_magnetic_order": "antiferromagnetic", "layer_thickness_between_outermost_nuclei_Å": 10.46, "layer_strain_when_freed_percent": 0.0, "layer_spacing_in_the_crystal_Å": 13.77, "shortest_contact_between_layers_Å": 4.04}, "structure": {"free_layer": {"layer_group_in_its_standard_setting": "p2_1/m11", "cell": {"a": 3.99, "b": 13.813, "gamma": 90.0}, "columns": ["element", "x", "y", "height_Å", "moment_within_its_sphere_μB"], "atoms": [["Mn", 0.25, 0.3726, -0.003, 3.9], ["Mn", 0.25, 0.8726, -0.003, -3.9], ["Mn", 0.75, 0.1274, 0.003, -3.9], ["Mn", 0.75, 0.6274, 0.003, 3.9], ["Ge", 0.25, 0.2037, -3.717, 0.0], ["Ge", 0.25, 0.7037, -3.717, 0.0], ["Ge", 0.75, 0.4557, -3.714, -0.01], ["Ge", 0.75, 0.9557, -3.714, 0.01], ["Ge", 0.25, 0.0443, 3.714, 0.01], ["Ge", 0.25, 0.5443, 3.714, -0.01], ["Ge", 0.75, 0.2963, 3.717, 0.0], ["Ge", 0.75, 0.7963, 3.717, 0.0], ["Te", 0.75, 0.1215, -5.229, -0.04], ["Te", 0.75, 0.6215, -5.229, 0.04], ["Te", 0.25, 0.3709, -5.2, -0.01], ["Te", 0.25, 0.8709, -5.2, 0.01], ["Te", 0.75, 0.2906, -1.561, -0.03], ["Te", 0.75, 0.7906, -1.561, 0.03], ["Te", 0.25, 0.0401, -1.514, 0.15], ["Te", 0.25, 0.5401, -1.514, -0.15], ["Te", 0.75, 0.4599, 1.514, -0.15], ["Te", 0.75, 0.9599, 1.514, 0.15], ["Te", 0.25, 0.2094, 1.561, 0.03], ["Te", 0.25, 0.7094, 1.561, -0.03], ["Te", 0.75, 0.1291, 5.2, 0.01], ["Te", 0.75, 0.6291, 5.2, -0.01], ["Te", 0.25, 0.3785, 5.229, 0.04], ["Te", 0.25, 0.8785, 5.229, -0.04]], "relaxed_in": "r²SCAN+rVV10"}, "bulk_crystal": {"cell": {"a": 3.988, "c": 41.307}, "sites": [["Mn", "3a", 0, 0, 0], ["Ge", "6c", 0, 0, 0.2434], ["Te", "6c", 0, 0, 0.1263], ["Te", "6c", 0, 0, 0.3706]], "relaxed_in": "r²SCAN+rVV10", "starting_structure": "a calculated one from the Alexandria database"}}, "ground_state": {"method": "r²SCAN+rVV10", "program": "dft", "energy_above_hull_meV_per_atom": 5, "magnetic_order": "antiferromagnetic"}, "notes_on_the_results": {"notes": ["The cell given is the layer's magnetic one, with 2 times the area of its chemical cell.", "The remaining notes are on the crystal's structure and ground state.", "A non-collinear magnetic order, of which none was calculated, is likely to be lower.", "In its magnetic order, a distortion strains the crystal by up to 0.4% and shifts atoms by up to 0.04 Å, which is averaged out in the structure that is given."]}, "run_times": {"this_property": ["r²SCAN+rVV10 single point, 9 runs (28 atoms, spin-polarised): from 57 s (56 k-points, cell with vacuum) to 3.6 min (280 k-points) on 16 vCPUs (AMD EPYC), summing to 22 min.", "r²SCAN+rVV10 relaxation in a fixed cell, 3 runs (28 atoms, 56 k-points, spin-polarised, cell with vacuum, 4 steps): 64 to 73 s each on 16 vCPUs (AMD EPYC), summing to 3.5 min.", "r²SCAN+rVV10 single point with band energies (28 atoms, 56 k-points, bands at 73 k-points, spin-polarised, cell with vacuum): 3.1 min on 16 vCPUs (AMD EPYC).", "Together these used 7.7 vCPU-hours."]}}